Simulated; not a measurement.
{"film": "amorphous In–Ga–Zn oxide (In:Ga:Zn = 4:2:3)", "defect": "one added H", "method": "Plane-wave PAW DFT in VASP 6.6.1, with the potentials In_d, Ga_d_GW, Zn, O and H, at 450 eV, in a periodic amorphous cell of about 72 metal atoms, made self-consistent at the one k-point (¼, ¼, ¼). Each run begins with a rough one in PBEsol, which in a charged cell gives a BRMIX warning, as it starts from neutral atoms. Every run is a single point at a structure that r²SCAN relaxed in our DFT code, in a cell that a learned potential had quenched. A defect's structure is a minimum from a search about one site. It needn't be the lowest there, nor its charge the stable one. The cell has one defect for about 100 O, and a uniform background cancels any charge. Its O are matched to the perfect film's by the least movement, which also names any vacant site, and a distance from the defect is from the nearest of that site and its H. r²SCAN and LAK are meta-GGAs, and HSE06 is a screened hybrid. A shift is a core electron's binding energy, as XPS sees it, less its element's mean in the perfect cell. An initial-state shift has no hole, and is that of the depth of r²SCAN's 1s level, for the metals too. A shift with the hole comes from the cost in total energy of taking an electron from one atom's O 1s, In 3d, Ga 2p or Zn 2p shell and out of the cell, while the valence electrons relax, without spin, and the atoms and the other core electrons are held. That cost less the 1s level's depth is set against its mean over eight O, or two atoms of that metal, drawn at random from the perfect cell, and the difference is added to the initial-state shift. A defect's cell is aligned with the perfect one on the levels of the half of the atoms that lie furthest from the defect. The atoms described are any hydroxyl's O, the nearest metal to any H on metal and, where electrons are trapped, the nearby metal or pair of metals whose spheres gain most s electrons in r²SCAN. Beside an H, those must also match the metals that hold the electrons in our DFT code. If that leaves no O or no metal, the most changed one is added, which is that within 4 Å whose 1s level the defect moves most, up or down. In, Ga and Zn count as bonded to O within 2.65, 2.35 and 2.5 Å, and to H within 2.45, 2.2 and 2.25, and H to O within 1.3.", "film's_making": "The film is modelled by 6 cubic, periodic and stoichiometric cells of 168 atoms, with no surface and no hydrogen of their own. A learned potential cooled each from a melt, at 10 K/ps from 1,900 to 700 K, at no pressure. 2 more of this film's cells were dropped for beginning to crystallise. r²SCAN relaxed the cells to zero pressure, though a cube keeps a shear stress of about 1 GPa, and aged them: it put a vacancy (neutral, and +2) or a proton at each O, or a hydride beside each metal atom, relaxed, undid that and relaxed again, and kept any form that was over 0.04 eV lower with no O–O or metal–metal bond. A wider search can still find lower ones. A sputtered or ALD film isn't made so, and its structure may differ.", "known_errors": "An initial-state shift can have the wrong sign beside a defect: in our first 450 or so defects, r²SCAN's hole added 0.4 to 1.0 eV at a hydroxyl, and took 0.3 to 1.0 eV from a metal with trapped electrons, 0.2 ± 0.1 from a hydride's metal and 0.1 ± 0.2 from an O beside a vacancy. Beside a charged defect that was alone, with no free carriers, the shifts would be roughly 0.2 eV higher for each positive charge and lower for each negative one, which can be 100% of them, and that isn't added. The few drawn atoms leave the zero of the shifts with a hole unsure by about 0.04 eV, or 8% of a shift of 0.5 eV. In five defects' cells, a cutoff of 600 eV or four k-points moved r²SCAN's shifts by at most 0.01 eV, or 2% of their mean size. Between gases, such shifts were within about 5% of those of PySCF with all electrons, though each metal had only two or three gases. No larger cell was tried, and no second code has repeated a film.", "lab_check": "Against hydroxyls' measured O 1s shifts in eight crystalline hydroxides and oxyhydroxides, r²SCAN's were 14% (0.16 eV) off on average, mostly too small, which passes our bar of 25%. LAK's and HSE06's were 12% off. In amorphous InGaZnO₄, ZnGa₂O₄ and ZnAl₂O₄, seven separations of O 1s from a metal's line, less the same in that metal's own oxide, were 92% (0.23 eV) off in r²SCAN, which misses that bar, though the sources themselves scatter by 0.1 to 0.3 eV. The shifts of metal–metal bonds in GaSe and InSe had the right sign and were 33% too small, but are too few for a test. No shift at a vacancy or a hydride was checked.", "series": "XPS shifts: added H atoms in amorphous In–Ga–Zn oxide (In:Ga:Zn = 4:2:3)", "cell": {"name": "cell 6, site 97", "atoms_with_no_defect": "In32 Ga16 Zn24 O96", "side_Å": 13.03, "film's_density_g/cm³": 6.04}, "charge": "+1", "hydrogen_is": "a hydroxyl", "atoms_within_4_Å_of_the_defect_or_described_below,_by_their_numbers_in_this_cell,_xyz_in_Å": "H 168: 0.00 0.00 0.00; O 97: -0.18 0.92 -0.24; O 156: 1.68 -1.22 1.00; Zn 50: 1.04 2.10 0.75; O 108: -0.34 -2.18 -1.18; In 20: 0.22 1.26 -2.28; Ga 33: 0.57 -2.53 0.39; O 78: -1.87 -0.06 2.24; O 149: 2.34 0.50 -1.75; In 21: 3.32 -0.43 0.01; O 150: -3.26 -0.62 -0.54; Ga 35: -3.21 0.29 0.99; O 166: -0.37 -2.71 2.01; O 120: -0.44 3.15 1.44; Zn 52: -1.76 3.07 -0.14; O 94: 2.82 1.72 1.28; In 6: -2.43 -2.56 -0.82; O 124: -0.43 -0.22 -3.61; O 118: -0.55 3.26 -1.77; In 29: -1.52 1.99 2.83; Ga 41: -1.56 -1.72 2.98; O 155: -2.48 1.46 -2.51; O 133: -2.96 2.14 1.17; O 89: 1.90 3.43 -0.73", "about_this_form": ["A wider search in r²SCAN has since found a lower form at this site and charge.", "The film doesn't go back once this defect is undone, so its changes include a lasting rearrangement."], "atoms": [{"line": "O 1s of atom 97", "is": "a hydroxyl's O", "neighbours_(and_how_many_O_each_metal_has)": "Zn at 1.97 Å (4 O), In at 2.11 Å (5 O); H at 0.967 Å", "from_the_defect_Å": 0.97, "in_the_perfect_film": "Ga at 1.83 Å (4 O), Zn at 1.96 Å (4 O), In at 2.10 Å (5 O)", "moved_from_there_Å": 0.2, "initial-state_shift_in_r²SCAN_eV": 0.57, "of_which_the_change_from_the_perfect_film_eV": 0.44, "shift_with_the_hole_eV": {"r²SCAN": 1.31, "LAK": 1.42, "HSE06": 1.31}}, {"line": "Zn 2p of atom 52", "is": "the most changed metal within 4 Å", "neighbours": "O at 1.99, 2.00, 2.04 and 2.06 Å; nearest metal Zn at 3.05 Å", "from_the_defect_Å": 3.54, "in_the_perfect_film": "O at 1.97, 2.04, 2.05, 2.06 and 2.50 Å; nearest metal Ga at 2.97 Å", "moved_from_there_Å": 0.22, "initial-state_shift_in_r²SCAN_eV": 0.06, "of_which_the_change_from_the_perfect_film_eV": -0.15, "shift_with_the_hole_eV": {"r²SCAN": 0.24, "LAK": 0.29, "HSE06": 0.25}}], "other_atoms_within_4_Å": {"columns": "the atom (and its neighbours), its distance from the defect in Å, its initial-state shift in r²SCAN, and the change in that from the perfect film, in eV", "rows": ["O 156 (InGaZn) 2.30 -0.16 -0.03", "Zn 50 (4 O) 2.46 0.21 -0.14", "O 108 (In2Ga) 2.50 0.11 -0.10", "In 20 (5 O) 2.62 0.31 -0.07", "Ga 33 (4 O) 2.62 0.00 -0.10", "O 78 (InGa2) 2.92 0.26 0.27", "O 149 (In4) 2.97 0.21 -0.13", "In 21 (6 O) 3.34 -0.08 -0.07", "O 150 (In2Ga, was InGaZn) 3.36 0.04 -0.21", "Ga 35 (4 O) 3.37 0.09 -0.04", "O 166 (InGa2) 3.40 -0.23 -0.02", "O 120 (In2Zn2) 3.49 0.09 -0.06", "O 94 (In2Zn2) 3.54 -0.03 -0.08", "In 6 (5 O) 3.62 -0.27 -0.01", "O 124 (In2Zn2) 3.64 0.22 -0.11", "O 118 (In2GaZn) 3.75 -0.09 -0.01", "In 29 (5 O) 3.78 0.13 -0.07", "Ga 41 (4 O) 3.78 -0.18 0.03", "O 155 (In2Zn) 3.82 -0.47 -0.29", "O 133 (InGaZn2) 3.84 0.28 -0.08", "O 89 (In2GaZn) 3.99 0.10 -0.04"]}, "initial-state_shifts_in_r²SCAN_of_the_cell's_95_O_other_than_a_hydroxyl's": {"mean_change_from_the_perfect_film_of_the_13_within_4_Å_eV": -0.07, "greatest_eV": {"here": 0.76, "at_the_same_sites_in_the_perfect_film": 0.78}, "number_over_+0.8_eV": {"here": 0, "at_the_same_sites_in_the_perfect_film": 0}}, "rough_addition_to_the_shifts_beside_the_defect_if_it_were_alone,_with_no_background_or_free_carriers,_as_a_point_charge_in_the_film's_calculated_static_permittivity_eV": 0.2, "mean_seconds_for_one_hole_on_16_vCPUs,_with_the_last_two_starting_from_r²SCAN's_orbitals": {"the start in PBEsol": 261, "r²SCAN": 362, "LAK": 500, "HSE06": 2698}, "run_times": ["r²SCAN ground state, with core levels and field gradients, in VASP, 2 runs (168 to 169 atoms): 496 to 841 s each on 16 vCPUs (AMD EPYC).", "single points with a core hole in r²SCAN, then LAK, then HSE06, in VASP, 2 runs (169 atoms): 3,801 to 3,844 s each on 16 vCPUs (Intel Xeon).", "LAK ground state, with core levels and field gradients, in VASP (169 atoms): 804 s on 16 vCPUs (AMD EPYC).", "HSE06 ground state, with core levels and field gradients, in VASP (169 atoms): 3,210 s on 16 vCPUs (AMD EPYC)."]}